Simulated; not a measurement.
{"formula": "Y2NiIrAl4", "space_group": "Amm2", "property": "Mössbauer parameters", "of": {"nucleus": "193Ir"}, "method": {"name": "r²SCAN", "program": "dft", "known_error": "These runs use's own PAW data, which differ from the ground state's."}, "notes": ["Spin–orbit coupling is left out, which can move the gradients at and beside Ir. In our tests it moved some heavy elements' by next to nothing, and Bi's in Bi₂Se₃ by over half."], "structure": {"cell": {"a": 6.984, "b": 4.091, "c": 10.301}, "sites": [["Y", "2a", 0, 0, 0], ["Y", "2b", 0.5, 0, 0.1241], ["Ni", "2a", 0, 0, 0.2754], ["Ir", "2b", 0.5, 0, 0.8457], ["Al", "4c", 0.1879, 0, 0.7187], ["Al", "4c", 0.2981, 0, 0.4]], "relaxed_in": "r²SCAN", "starting_structure": "a calculated one from the Open Quantum Materials Database"}, "values": {"sites": {"Ir": {"isomer_shift_mm_per_s": 1.17, "quadrupole_splitting_mm_per_s": -0.32, "Vzz_1e21_V_per_m2": -1.88, "asymmetry": 0.79, "Vzz_axis": "along b"}}}, "ground_state": {"method": "r²SCAN", "program": "dft", "energy_above_hull_meV_per_atom": 21, "magnetic_order": "none"}, "notes_on_the_results": {"notes": ["The parameters are for atoms at rest. Velocities are for the γ ray of 73 keV. The splitting has the sign of eQVzz, for the ground level's tabulated quadrupole moment Q of +751 mb (Stone, IAEA, INDC(NDS)-0833, 2021).", "By Löwdin's projections in the DFT code, Ir's d orbitals hold 8.20 electrons, and dxy + dx²−y² − (dxz + dyz)/2 − dz² is −0.04, with z along the axis of Vzz. These counts move charge from anions to cations, so they compare only between sites with like neighbours, and to about 0.03 electron. A positive imbalance makes Vzz more positive, but uneven p orbitals, which aren't counted, often outweigh it.", "The isomer shift is against Ir metal, from the density at the nucleus by a straight line that is fitted to the measured shifts of 7 sites. So few sites make the known error itself unsure, and five of them are complex ions, which we calculated in salts of our own choice."]}, "run_times": {"this_property": ["r²SCAN single point with electric field gradients (8 atoms, 2,700 k-points): 2.9 min on 4 vCPUs (Intel Xeon).", "r²SCAN single point with electric field gradients on a coarser k-mesh as a check (8 atoms, 1,344 k-points): 36 s on 4 vCPUs (Intel Xeon).", "r²SCAN single point (8 atoms, 600 k-points): 37 s on 4 vCPUs (AMD EPYC).", "Together these used 17 vCPU-minutes."]}}